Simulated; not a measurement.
{"formula": "ZnP", "space_group": "Pbca", "property": "infrared spectrum", "method": {"name": "r²SCAN, from the harmonic vibrations at Γ and the Born charges", "program": "dft", "known_error": "In our tests of r²SCAN on 200 measured infrared and Raman lines of 41 crystals, half of the frequencies were within 1.6% and nine in ten within 7%, soft ones worst, but no intensity was compared with a measurement."}, "notes": ["By symmetry, the optical modes are 6Ag + 6B1g + 6B2g + 6B3g, seen in Raman spectra alone; 5B1u + 5B2u + 5B3u, seen in infrared spectra alone; and 6Au, seen in neither.", "Only a few kinds of bond are examined in naming a mode's motion, so it may also stretch others.", "The lines are at their harmonic, transverse frequencies. Stability away from Γ wasn't calculated. Intensities are areas, averaged over directions and for a mole of the formula as it's written. A relative one has the largest as 100, and is null where symmetry forbids the line. Brackets give the direction of the field that is absorbed. Only the main shares of the kinetic energy are given."], "caution": "Some of these results are doubtful; see the notes after them.", "values": {"infrared_active_lines": 15, "strongest_line_cm-1": 301, "its_intensity_km_per_mol": 138, "total_intensity_km_per_mol": 557, "highest_polar_longitudinal_frequency_cm-1": 329, "lines": [{"frequency_cm-1": 74, "symmetry": "Au", "relative_intensity": null, "raman_active": false, "kinetic_energy": "Zn 87%"}, {"frequency_cm-1": 77, "symmetry": "B2u (∥ b)", "relative_intensity": 5, "raman_active": false, "kinetic_energy": "Zn 89%"}, {"frequency_cm-1": 85, "symmetry": "Ag", "relative_intensity": null, "raman_active": true, "kinetic_energy": "Zn 100%"}, {"frequency_cm-1": 88, "symmetry": "Au", "relative_intensity": null, "raman_active": false, "kinetic_energy": "Zn 78%, P 22%"}, {"frequency_cm-1": 94, "symmetry": "B1g", "relative_intensity": null, "raman_active": true, "kinetic_energy": "Zn 98%"}, {"frequency_cm-1": 95, "symmetry": "B1u (∥ c)", "relative_intensity": 1, "raman_active": false, "kinetic_energy": "Zn 86%"}, {"frequency_cm-1": 95, "symmetry": "B3u (∥ a)", "relative_intensity": 0, "raman_active": false, "kinetic_energy": "Zn 97%"}, {"frequency_cm-1": 102, "symmetry": "B2g", "relative_intensity": null, "raman_active": true, "kinetic_energy": "Zn 88%"}, {"frequency_cm-1": 115, "symmetry": "B2u (∥ b)", "relative_intensity": 0, "raman_active": false, "kinetic_energy": "Zn 84%, P 16%"}, {"frequency_cm-1": 117, "symmetry": "B3g", "relative_intensity": null, "raman_active": true, "kinetic_energy": "Zn 99%"}, {"frequency_cm-1": 117, "symmetry": "Au", "relative_intensity": null, "raman_active": false, "kinetic_energy": "Zn 83%, P 17%"}, {"frequency_cm-1": 118, "symmetry": "B1u (∥ c)", "relative_intensity": 10, "raman_active": false, "kinetic_energy": "Zn 69%, P 31%"}, {"frequency_cm-1": 118, "symmetry": "Ag", "relative_intensity": null, "raman_active": true, "kinetic_energy": "Zn 85%, P 15%"}, {"frequency_cm-1": 134, "symmetry": "B1g", "relative_intensity": null, "raman_active": true, "kinetic_energy": "Zn 84%, P 16%"}, {"frequency_cm-1": 134, "symmetry": "B2g", "relative_intensity": null, "raman_active": true, "kinetic_energy": "Zn 96%"}, {"frequency_cm-1": 140, "symmetry": "B3u (∥ a)", "relative_intensity": 2, "raman_active": false, "kinetic_energy": "Zn 66%, P 34%"}, {"frequency_cm-1": 141, "symmetry": "B3g", "relative_intensity": null, "raman_active": true, "kinetic_energy": "Zn 87%"}, {"frequency_cm-1": 144, "symmetry": "Ag", "relative_intensity": null, "raman_active": true, "kinetic_energy": "Zn 91%"}, {"frequency_cm-1": 175, "symmetry": "B2g", "relative_intensity": null, "raman_active": true, "kinetic_energy": "Zn 98%"}, {"frequency_cm-1": 177, "symmetry": "B3g", "relative_intensity": null, "raman_active": true, "kinetic_energy": "Zn 96%"}, {"frequency_cm-1": 189, "symmetry": "Au", "relative_intensity": null, "raman_active": false, "kinetic_energy": "P 82%, Zn 18%"}, {"frequency_cm-1": 201, "symmetry": "B1g", "relative_intensity": null, "raman_active": true, "kinetic_energy": "Zn 97%"}, {"frequency_cm-1": 203, "symmetry": "B3u (∥ a)", "relative_intensity": 91, "raman_active": false, "kinetic_energy": "P 59%, Zn 41%"}, {"frequency_cm-1": 204, "symmetry": "B2u (∥ b)", "relative_intensity": 4, "raman_active": false, "kinetic_energy": "P 77%, Zn 23%"}, {"frequency_cm-1": 214, "symmetry": "B1u (∥ c)", "relative_intensity": 66, "raman_active": false, "kinetic_energy": "P 55%, Zn 45%"}, {"frequency_cm-1": 247, "symmetry": "B1u (∥ c)", "relative_intensity": 35, "raman_active": false, "kinetic_energy": "P 84%, Zn 16%"}, {"frequency_cm-1": 267, "symmetry": "B2u (∥ b)", "relative_intensity": 10, "raman_active": false, "kinetic_energy": "P 94%"}, {"frequency_cm-1": 269, "symmetry": "Au", "relative_intensity": null, "raman_active": false, "kinetic_energy": "P 85%"}, {"frequency_cm-1": 284, "symmetry": "B3u (∥ a)", "relative_intensity": 23, "raman_active": false, "kinetic_energy": "P 80%, Zn 20%"}, {"frequency_cm-1": 291, "symmetry": "B3g", "relative_intensity": null, "raman_active": true, "kinetic_energy": "P 91%"}, {"frequency_cm-1": 293, "symmetry": "B1g", "relative_intensity": null, "raman_active": true, "kinetic_energy": "P 84%, Zn 16%"}, {"frequency_cm-1": 296, "symmetry": "B2g", "relative_intensity": null, "raman_active": true, "kinetic_energy": "P 96%"}, {"frequency_cm-1": 300, "symmetry": "B1u (∥ c)", "relative_intensity": 25, "raman_active": false, "kinetic_energy": "P 83%, Zn 17%"}, {"frequency_cm-1": 301, "symmetry": "B2u (∥ b)", "relative_intensity": 100, "raman_active": false, "kinetic_energy": "P 69%, Zn 31%"}, {"frequency_cm-1": 303, "symmetry": "Ag", "relative_intensity": null, "raman_active": true, "kinetic_energy": "P 89%"}, {"frequency_cm-1": 314, "symmetry": "B3u (∥ a)", "relative_intensity": 32, "raman_active": false, "kinetic_energy": "P 91%"}, {"frequency_cm-1": 327, "symmetry": "Au", "relative_intensity": null, "raman_active": false, "kinetic_energy": "P 81%, Zn 19%"}, {"frequency_cm-1": 333, "symmetry": "B1g", "relative_intensity": null, "raman_active": true, "kinetic_energy": "P 96%"}, {"frequency_cm-1": 347, "symmetry": "B2g", "relative_intensity": null, "raman_active": true, "kinetic_energy": "P 86%"}, {"frequency_cm-1": 351, "symmetry": "B3g", "relative_intensity": null, "raman_active": true, "kinetic_energy": "P 91%"}, {"frequency_cm-1": 359, "symmetry": "Ag", "relative_intensity": null, "raman_active": true, "kinetic_energy": "P 86%"}, {"frequency_cm-1": 459, "symmetry": "B3g", "relative_intensity": null, "raman_active": true, "kinetic_energy": "P 100%", "motion": "stretches P–P"}, {"frequency_cm-1": 462, "symmetry": "B2g", "relative_intensity": null, "raman_active": true, "kinetic_energy": "P 100%", "motion": "stretches P–P"}, {"frequency_cm-1": 462, "symmetry": "Ag", "relative_intensity": null, "raman_active": true, "kinetic_energy": "P 100%", "motion": "stretches P–P"}, {"frequency_cm-1": 463, "symmetry": "B1g", "relative_intensity": null, "raman_active": true, "kinetic_energy": "P 100%", "motion": "stretches P–P"}]}, "structure": {"cell": {"a": 5.404, "b": 6.97, "c": 7.292}, "sites": [["Zn", "8c", 0.0305, 0.1186, 0.1359], ["P", "8c", 0.1309, 0.5675, 0.9052]], "relaxed_in": "r²SCAN", "starting_structure": "a calculated one, made by putting other elements into a structure from the Materials Project or the Crystallography Open Database and relaxing it with the learned potential PET-OMat"}, "ground_state": {"method": "r²SCAN", "program": "dft", "energy_above_hull_meV_per_atom": 43, "magnetic_order": "none"}, "notes_on_the_results": {"notes": ["The second strongest line, at 203 cm⁻¹, is 91% as strong as the strongest, so a small error could make them change places.", "The Born charges, as means over directions and each element's atoms, are 1.92 for Zn and −1.92 for P. A line's dipole needn't follow from the mean Born charges, since their principal values run from −2.50 to −1.04 for P.", "The remaining notes are on the crystal's structure and ground state.", "At its size, the gap in r²SCAN is typically 20 to 40% too narrow, by our tests, and can be under half the real one."]}, "run_times": {"this_property": ["r²SCAN DFPT Γ-point phonons, permittivity and Born charges with their ground state (16 atoms, 72 k-points, further k-points of its own for the field's response): 2.5 min on 16 vCPUs (Intel Xeon)."]}}